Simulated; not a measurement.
{"formula": "AcPdSbH", "space_group": "P3m1", "property": "Bader charges", "method": {"name": "r²SCAN, with Bader's analysis of the density", "program": "our DFT code", "known_error": "In our tests on over 100 crystals, our DFT code's and VASP's mean charges of an element differed by 0.01 e in the median, and by about 0.3 e at most, in perchlorates, where our DFT code's match a calculation with all the electrons."}, "notes": ["A Bader charge is not an oxidation state: in a salt it's usually smaller, and in an alloy it also counts how the atoms share the space.", "Our own script averages the atoms' charges, and gives any maximum of the density on a bond between two like atoms of a non-metal or metalloid to those atoms.", "Electrons between the atoms, as in an electride, count as an atom's unless the density has a maximum there.", "The values leave out spin–orbit coupling."], "structure": {"cell": {"a": 4.665, "c": 4.474}, "sites": [["Ac", "1a", 0, 0, 0], ["Pd", "1b", "1/3", "2/3", 0.4451], ["Sb", "1c", "2/3", "1/3", 0.5173], ["H", "1b", "1/3", "2/3", 0.0586]], "relaxed_in": "r²SCAN", "starting_structure": "a calculated one from the Alexandria database"}, "values": {"mean_charges_e": {"Ac": 1.83, "Pd": -0.66, "Sb": -0.78, "H": -0.39}, "mean_basin_volumes_Å3": {"Ac": 25.0, "Pd": 21.6, "Sb": 30.9, "H": 6.8}}, "ground_state": {"method": "r²SCAN", "program": "our DFT code", "energy_above_hull_meV_per_atom": 0, "magnetic_order": "none"}, "run_times": {"this_property": ["Our DFT code, r²SCAN single point with Bader charges (4 atoms, 2,940 k-points): 23 s on 4 vCPUs (AMD EPYC)."]}}